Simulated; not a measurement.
{"formula": "PtBiAs", "space_group": "P2_13", "property": "relaxed structure and formation energy", "method": {"name": "r²SCAN", "program": "dft", "known_error": "On compounds other than oxides and halides in our tests, it missed measured formation enthalpies by 0.06 eV per atom and volumes by 1.6% on average. Its competing phases and elements may have used any of our builds. Put on one zero, their energies agreed within 0.13 meV per atom in nine of ten, but about one magnetic run in fifty ended in another state."}, "notes": ["A learned potential took the relaxation's first steps, and DFT finished it. No distortion of lower symmetry was looked for, except any that an order of spins or orbitals brings, so the crystal may be unstable against one.", "The values with spin–orbit coupling rest on a further run, with no atom moved. All the others leave it out. In our tests on four compounds of Pb, formation energies lay 0.12 eV per atom below measured enthalpies on average without the coupling, and 0.03 below with it.", "The hull is built from a list of measured and predicted phases of these elements, in the same method. Most of those were relaxed by a learned potential and then loosely by DFT, which in a few left the potential's cell as it was.", "In our tests the cohesive energies of 22 transition metals missed by 0.4 eV per atom on average, and a compound carries its elements' errors in proportion.", "Without spin–orbit coupling, which lowers free atoms of Tl, Pb, Bi and Po, the cohesive energy is too high.", "The states at the Fermi level are averaged over about 0.1 eV.", "The formation energy is relative to fcc Pt, rhombohedral Bi and black As (not its usual form).", "Our list of phases has no other structure of this formula, so none was compared."], "structure": {"cell": {"a": 6.392}, "sites": [["Pt", "4a", 0.2696, 0.2696, 0.2696], ["Bi", "4a", 0.6259, 0.6259, 0.6259], ["As", "4a", 0.8724, 0.8724, 0.8724]], "relaxed_in": "r²SCAN", "before_relaxation": {"source": "a guess, made by putting other elements into another crystal's structure, and relaxing or resizing it with learned potentials", "space_group": "P2_13", "cell": {"a": 6.398}, "sites": [["Pt", "4a", 0.2697, 0.2697, 0.2697], ["Bi", "4a", 0.6249, 0.6249, 0.6249], ["As", "4a", 0.8712, 0.8712, 0.8712]]}}, "values": {"formation_energy_eV_per_atom": -0.378, "energy_above_hull_meV_per_atom": 56, "cohesive_energy_eV_per_atom": 3.99, "band_gap_eV": 0.0, "states_at_fermi_level_per_eV_per_atom": 0.12, "unenhanced_sommerfeld_coefficient_mJ_per_K2_per_mol_of_atoms": 0.28, "density_g_per_cm3": 12.18, "volume_Å3_per_atom": 21.77, "magnetic_order": "none", "formation_energy_with_spin_orbit_eV_per_atom": -0.33, "band_gap_with_spin_orbit_eV": 0.0, "states_at_fermi_level_with_spin_orbit_per_eV_per_atom": 0.1, "dimensions_of_bonding": 3, "is_polar": false, "nearest_neighbours_Å": {"Pt–As": 2.55, "Bi–As": 2.73}, "neighbours": {"Pt": "3 As at 2.55 Å and 3 Bi at 2.77 Å", "Bi": "1 As at 2.73 Å and 3 Pt at 2.77 Å [6 more As at 3.57 to 3.59 Å]", "As": "3 Pt at 2.55 Å and 1 Bi at 2.73 Å"}, "shortest_distances_of_other_pairs_Å": {"Bi–Bi": 3.91}, "lowest_mixture_of_other_formulas": [{"formula": "PtAs2", "space_group": "Pa-3", "share_of_atoms": 0.5, "formation_energy_eV_per_atom": -0.592, "structure_is_from": "the Materials Project"}, {"formula": "PtBi2", "space_group": "Pbca", "share_of_atoms": 0.5, "formation_energy_eV_per_atom": -0.276, "structure_is_from": "the Materials Project"}], "energy_above_that_mixture_meV_per_atom": 56}, "notes_on_the_results": {"notes": ["Through its 3 As, Pt shares corners with 6 Pt (Pt–As–Pt 117°). That count leaves out Bi.", "The relaxed crystal is itself among the listed phases, one built by analogy with a form of PtBiSb.", "No lower state came from starting with parallel spins.", "It has no gap, as the valence and conduction bands overlap, by at least 0.47 eV.", "With spin–orbit coupling it has no gap, as the valence and conduction bands overlap by at least 0.41 eV. Without it there is none, as they overlap by at least 0.47 eV. The two overlaps come from different k-points, so a change in them needn't all be the coupling's."]}, "run_times": {"relaxation_and_ground_state": ["The learned potential PET-MAD, first guess at the structure, which DFT may not use (12 atoms): 9 s on 4 vCPUs (Intel Xeon).", "r²SCAN single point, 5 runs (12 atoms): from 9 s (128 k-points, light settings) to 29 s (432 k-points) on 4 vCPUs, summing to 91 s.", "r²SCAN relaxation (12 atoms, 128 k-points, 5 steps): 14 s on 4 vCPUs (AMD EPYC).", "r²SCAN single point with band energies, 2 runs (12 atoms, 250 k-points): 9 s (bands at 60 k-points) and 40 s (bands at 196 k-points) on 16 vCPUs.", "r²SCAN single point with band energies, 2 runs (12 atoms, 250 k-points): 18 s (bands at 12 k-points) and 41 s (bands at 16 k-points) on 4 vCPUs.", "r²SCAN single point with density of states (12 atoms, 5×5×5 k-mesh, 10×10×10 k-mesh for the density of states): 10 s on 16 vCPUs (AMD EPYC).", "r²SCAN+SOC single point with density of states (12 atoms, 5×5×5 k-mesh, 10×10×10 k-mesh for the density of states): 38 s on 16 vCPUs (Intel Xeon).", "r²SCAN+SOC single point with band energies (12 atoms, 5×5×5 k-mesh, bands at 12 k-points): 13 s on 16 vCPUs (AMD EPYC).", "Together these used 41 vCPU-minutes."]}}